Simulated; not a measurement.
{"formula": "Mg3Cu2Zn7", "space_group": "R-3m", "property": "relaxed structure and formation energy", "method": {"name": "r²SCAN", "program": "dft", "known_error": "On alloys and other crystals with few anions or none in our tests, it missed measured formation enthalpies by 0.05 eV per atom and volumes by 1.5% on average. Its competing phases and elements may have used any of our builds. Put on one zero, their energies agreed within 0.13 meV per atom in nine of ten, but about one magnetic run in fifty ended in another state."}, "notes": ["A learned potential took the relaxation's first steps, and DFT finished it. No distortion of lower symmetry was looked for, except any that an order of spins or orbitals brings, so the crystal may be unstable against one.", "The hull is built from a list of measured and predicted phases of these elements, in the same method. Most of those were relaxed by a learned potential and then loosely by DFT, which in a few left the potential's cell as it was.", "In our tests the cohesive energies of 22 transition metals missed by 0.4 eV per atom on average, and a compound carries its elements' errors in proportion.", "The states at the Fermi level are averaged over about 0.1 eV.", "A label such as Mg1 counts that element's sites, in the structure's order.", "The formation energy is relative to hcp Mg, fcc Cu and hcp Zn.", "Our list of phases has no other structure of this formula, so none was compared."], "values": {"formation_energy_eV_per_atom": -0.136, "energy_above_hull_meV_per_atom": 33, "cohesive_energy_eV_per_atom": 2.07, "band_gap_eV": 0.0, "states_at_fermi_level_per_eV_per_atom": 0.19, "unenhanced_sommerfeld_coefficient_mJ_per_K2_per_mol_of_atoms": 0.45, "density_g_per_cm3": 5.93, "volume_Å3_per_atom": 15.34, "magnetic_order": "none", "dimensions_of_bonding": 3, "is_polar": false, "nearest_neighbours_Å": {"Cu–Zn": 2.49, "Zn–Zn": 2.52, "Mg–Cu": 2.92, "Mg–Zn": 2.97}, "neighbours": {"Mg1": "6 Cu at 2.92 Å, 12 Zn at 3.24 Å and 2 Mg at 3.61 Å", "Mg2": "12 Zn (3 at 2.97, 6 at 2.98 and 3 at 3.03 Å) and 4 Mg (3 at 3.12 and 1 at 3.61 Å)", "Cu": "6 Zn (3 at 2.49 and 3 at 2.51 Å), 3 Mg at 2.92 Å and 3 Cu at 2.92 Å", "Zn1": "6 Zn at 2.58 Å and 6 Mg at 2.97 Å [icosahedron]", "Zn2": "2 Cu at 2.49 and 2.51 Å, 5 Zn (2 at 2.52, 2 at 2.54 and 1 at 2.58 Å) and 5 Mg (2 at 2.98, 1 at 3.03 and 2 at 3.24 Å) [icosahedron]"}, "lowest_mixture_of_other_formulas": [{"formula": "Mg2CuZn3", "space_group": "R-3m", "share_of_atoms": 0.51, "formation_energy_eV_per_atom": -0.198, "structure_is_from": "Alexandria"}, {"formula": "Cu17Zn35", "space_group": "P1", "share_of_atoms": 0.25, "formation_energy_eV_per_atom": -0.115, "structure_is_from": "the Materials Project"}, {"formula": "MgZn2", "space_group": "P6_3/mmc", "share_of_atoms": 0.24, "formation_energy_eV_per_atom": -0.165, "structure_is_from": "the Materials Project"}], "energy_above_that_mixture_meV_per_atom": 33}, "structure": {"cell": {"a": 5.062, "c": 24.885}, "sites": [["Mg", "3a", 0, 0, 0], ["Mg", "6c", 0, 0, 0.1449], ["Cu", "6c", 0, 0, 0.3332], ["Zn", "3b", 0, 0, 0.5], ["Zn", "18h", 0.1657, 0.8343, 0.2518]], "relaxed_in": "r²SCAN", "before_relaxation": {"source": "a calculated one from the Alexandria database", "space_group": "R-3m", "cell": {"a": 5.093, "c": 25.698}, "sites": [["Mg", "3a", 0, 0, 0], ["Mg", "6c", 0, 0, 0.144], ["Cu", "6c", 0, 0, 0.3332], ["Zn", "3b", 0, 0, 0.5], ["Zn", "18h", 0.1657, 0.8343, 0.252]]}}, "notes_on_the_results": {"notes": ["The relaxed crystal is itself among the listed phases, one from Alexandria.", "No lower state came from starting with parallel spins.", "Its electrons could fill whole bands, but these overlap the next by at least 1.24 eV."]}, "run_times": {"relaxation_and_ground_state": ["The learned potential PET-MAD, first guess at the structure, which DFT may not use (12 atoms): 10 s on 4 vCPUs (Intel Xeon).", "r²SCAN single point, 5 runs (12 atoms): from 8 s (196 k-points, light settings) to 19 s (500 k-points) on 4 vCPUs (AMD EPYC), summing to 63 s.", "r²SCAN relaxation (12 atoms, 242 k-points, 5 steps): 10 s on 16 vCPUs (AMD EPYC).", "r²SCAN single point with band energies (12 atoms, 256 k-points, bands at 150 k-points): 12 s on 16 vCPUs (AMD EPYC).", "Together these used 11 vCPU-minutes."]}}